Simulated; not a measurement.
{"formula": "CsAs2Se4", "space_group": "P-1", "property": "relaxed structure and formation energy", "method": {"name": "r²SCAN+rVV10", "program": "dft"}, "notes": ["A learned potential took the relaxation's first steps, and DFT finished it. No distortion of lower symmetry was looked for, except any that an order of spins or orbitals brings, so the crystal may be unstable against one.", "The hull is built from a list of measured and predicted phases of these elements, in the same method. Most of those were relaxed by a learned potential and then loosely by DFT, which in a few left the potential's cell as it was.", "A label such as As1 counts that element's sites, in the structure's order.", "The formation energy is relative to bcc Cs, grey As and trigonal Se.", "Our list of phases has no other structure of this formula, so none was compared.", "The gap in r²SCAN+rVV10 is typically 20 to 30% too narrow, by our tests."], "values": {"formation_energy_eV_per_atom": -0.482, "energy_above_hull_meV_per_atom": 6, "cohesive_energy_eV_per_atom": 3.01, "band_gap_eV": 1.43, "gap_is_direct": false, "least_direct_gap_eV": 1.67, "density_g_per_cm3": 4.93, "volume_Å3_per_atom": 28.83, "magnetic_order": "none", "dimensions_of_bonding": 3, "is_polar": false, "nearest_neighbours_Å": {"As–Se": 2.38, "Se–Se": 2.4, "Cs–Se": 3.54}, "neighbours": {"Cs": "10 Se at 3.54 to 3.99 Å and 1 Cs at 3.89 Å", "As1": "4 Se at 2.38 to 2.80 Å", "As2": "3 Se (2 at 2.41 and 1 at 2.59 Å) [AsSe₃ trigonal pyramid]", "Se1": "2 As at 2.41 and 2.49 Å (103° apart) and 3 Cs (1 at 3.63, 1 at 3.65 and 1 at 3.77 Å)", "Se2": "2 As at 2.38 and 2.80 Å (90° apart) and 1 Cs at 3.60 Å", "Se3": "1 Se at 2.40 Å, 1 As at 2.59 Å (Se–Se–As 109°) and 4 Cs at 3.54 to 3.99 Å", "Se4": "2 As at 2.41 and 2.66 Å (101° apart) and 2 Cs at 3.55 and 3.71 Å"}, "lowest_mixture_of_other_formulas": [{"formula": "CsAsSe3", "space_group": "P2_1", "share_of_atoms": 0.476, "formation_energy_eV_per_atom": -0.619, "structure_is_from": "Alexandria"}, {"formula": "CsAs2Se3", "space_group": "Pnma", "share_of_atoms": 0.286, "formation_energy_eV_per_atom": -0.564, "structure_is_from": "the Materials Project"}, {"formula": "As2Se3", "space_group": "P2_1/c", "share_of_atoms": 0.238, "formation_energy_eV_per_atom": -0.137, "structure_is_from": "the Materials Project"}], "energy_above_that_mixture_meV_per_atom": 6}, "structure": {"cell": {"a": 6.628, "b": 6.544, "c": 9.739, "alpha": 88.89, "beta": 99.5, "gamma": 104.27}, "sites": [["Cs", "2i", 0.1666, 0.3277, 0.4334], ["As", "2i", 0.1843, 0.3552, 0.9515], ["As", "2i", 0.4011, 0.9002, 0.1728], ["Se", "2i", 0.0673, 0.8183, 0.2555], ["Se", "2i", 0.1581, 0.707, 0.9046], ["Se", "2i", 0.4154, 0.9103, 0.5918], ["Se", "2i", 0.479, 0.4178, 0.7894]], "relaxed_in": "r²SCAN+rVV10", "before_relaxation": {"source": "a guess, made by putting other elements into another crystal's structure, and relaxing or resizing it with learned potentials", "space_group": "P-1", "cell": {"a": 6.62, "b": 7.191, "c": 9.995, "alpha": 92.37, "beta": 97.81, "gamma": 104.98}, "sites": [["Cs", "2i", 0.154, 0.2954, 0.4109], ["As", "2i", 0.1823, 0.3771, 0.9324], ["As", "2i", 0.4111, 0.8669, 0.1863], ["Se", "2i", 0.0747, 0.7825, 0.2675], ["Se", "2i", 0.1771, 0.7011, 0.9141], ["Se", "2i", 0.4161, 0.9272, 0.5903], ["Se", "2i", 0.4704, 0.4183, 0.7766]]}}, "notes_on_the_results": {"notes": ["Through its 4 Se, As1 shares an edge with 1 As, and corners with 2 As (As–Se–As 101 to 103°). Through its 3 Se, As2 shares corners with 2 As (As–Se–As 101 to 103°). That count leaves out Cs.", "The strongest bonds, judged by their lengths, form a three-dimensional network, which would be layers without the As–Se bonds of 2.80 Å or more.", "No moments survive from a start with parallel spins.", "The band gap is indirect, from the zone-boundary point k = (0, 0, 0.5) to a point near k = (0.33, −0.48, 0.36). The least direct gap lies at a point near k = (−0.13, 0.52, 0.36). Here k is in the reciprocal axes of the conventional cell."], "on_the_method": {"known_error": "On compounds with a large volume per atom in our tests, it missed measured formation enthalpies by 0.06 eV per atom and volumes by 1.7% on average. Its competing phases and elements may have used any of our builds. Put on one zero, their energies agreed within 0.13 meV per atom in nine of ten, but about one magnetic run in fifty ended in another state."}}, "run_times": {"relaxation_and_ground_state": ["The learned potential PET-MAD, first guess at the structure, which DFT may not use (14 atoms): 9 s on 4 vCPUs (AMD EPYC).", "r²SCAN+rVV10 single point, 2 runs (14 atoms): 14 s (24 k-points, spin-polarised) and 19 s (120 k-points) on 16 vCPUs (Intel Xeon).", "r²SCAN+rVV10 relaxation, 2 runs (14 atoms, 24 k-points): 9 s (2 steps) and 21 s (13 steps) on 16 vCPUs (Intel Xeon).", "r²SCAN+rVV10 single point with band energies, 3 runs (14 atoms, 24 k-points): from 16 s (bands at 66 k-points) to 18 s (bands at 115 k-points) on 16 vCPUs (Intel Xeon), summing to 51 s.", "Together these used 31 vCPU-minutes."]}}